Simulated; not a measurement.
{"formula": "Zr2V3Mn", "space_group": "R-3m", "property": "magnetocrystalline anisotropy and orbital moments", "method": {"name": "r²SCAN with spin–orbit coupling, in the projected form, by second variation, summed by tetrahedra, without the spins' canting", "program": "dft", "known_error": "On 20 ferromagnetic metals in our tests, given their measured structures and orders, it had the measured easy direction for 16 and the anisotropy constant within a factor of two for 10, but another order can reverse its sign. r²SCAN has no unique form for spins that can tilt. On 60 random magnets with small cells, in the DFT code but with smearing, older PAW data and coarser k-meshes, the spin–orbit part in its multicollinear form, which we trust less, differed from the projected form's by a median of 21%, and had the other sign for 6."}, "notes": ["In the calculated order, spins are opposed in all of the Mn–V pairs at 2.58 Å and in none of the V–V pairs at 2.63 Å. The real crystal's pattern can be another.", "The anisotropy is for 0 K, and includes the dipolar energy. We haven't tested the orbital moments against measurements.", "The remaining notes are on the crystal's structure and ground state.", "r²SCAN can give a metal moments that are too large, or that the real one lacks, and can choose the wrong order."], "structure": {"cell": {"a": 5.261, "c": 12.534}, "sites": [["Zr", "6c", 0, 0, 0.3749], ["V", "9d", 0.5, 0, 0.5], ["Mn", "3a", 0, 0, 0]], "relaxed_in": "r²SCAN", "starting_structure": "a calculated one from the Alexandria database"}, "values": {"anisotropy_constant_MJ_per_m3": -0.55, "anisotropy_energy_meV_per_magnetic_atom": -0.086, "easy_plane_at_right_angles_to": "c", "direction_is_clear_of_the_k_point_error": true, "field_that_turns_it_out_of_the_plane_T": 6.9, "spin_magnetisation_T": 0.2, "orbital_moments_μB": {"spins along c": {"V": -0.019, "Mn": -0.007}, "spins along a": {"V": -0.026, "Mn": 0.005}}}, "ground_state": {"method": "r²SCAN", "program": "dft", "energy_above_hull_meV_per_atom": null, "magnetic_order": "ferrimagnetic"}, "notes_on_the_results": {"notes": ["Spin–orbit coupling is added to the collinear state by second variation. In r²SCAN the spin moments within atomic spheres are Zr 0.08, V 1.11, Mn −2.75 μB. The magnetic atoms are taken to be those of V and Mn.", "The spins lie in the plane at right angles to c. Along c they cost 0.086 meV per magnetic atom more, so K = −0.55 MJ/m³, to within about 0.03 from the k-points and how they are summed.", "In meV per magnetic atom, the energy along a less that along c is made of −0.066 from spin–orbit coupling in second variation with smearing, +0.008 from removing the smearing and −0.028 from the dipolar fields between the atoms (without a sample's shape). Half the change in each element's spin–orbit energy is Zr −0.047, V +0.023, Mn −0.042. That splits what two elements cause together equally between them, and would add up to the first part if second order were exact.", "Orbital moments are means over a site's atoms, projected on orthogonalised (Löwdin) atomic orbitals, in second variation, and positive where parallel to the atom's spin.", "As a magnet it has no easy axis, and so no magnetic hardness.", "The dipolar part is summed over the spin density of the run without spin–orbit coupling. It leaves out each atom's field on itself, taking an atom to be all the points that lie nearest to it.", "In its projected form, r²SCAN sees the spin density only along the direction that is being tested, so a tilt of the spins away from that direction has no exchange field. Symmetry lets the spins cant when they lie along some of these directions. The projected form leaves out the energy of that canting, which can exceed the whole anisotropy, and reverse its sign.", "The finest k-mesh has 2,744 points. The directions' energies are summed on it by tetrahedra, which have no smearing but converge more slowly with the k-mesh. The density, the spin and orbital moments and the elements' shares have a Gaussian smearing of 0.1 eV. The PAW data and the cutoff, of 528 eV, are the defaults of the DFT code.", "The remaining notes are on the crystal's structure and ground state.", "The energy above the hull isn't given."]}, "run_times": {"this_property": ["r²SCAN single point (6 atoms, 7×7×7 k-mesh, spin-polarised): 17 s on 4 vCPUs (Intel Xeon).", "NumPy and SciPy, dipolar sum over the spin density: 4 s on 4 vCPUs (Intel Xeon).", "r²SCAN single point with force-theorem magnetic anisotropy, continued from the converged state (6 atoms, 7×7×7 k-mesh, 14×14×14 k-mesh for the non-self-consistent bands, spin-polarised): 2.7 min on 4 vCPUs (Intel Xeon).", "Together these used 12 vCPU-minutes."]}}